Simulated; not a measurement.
{"formula": "C30H20Cu4N2O16", "space_group": "P-1", "property": "electric field gradients and quadrupole couplings", "method": {"name": "r²SCAN+rVV10", "program": "dft", "known_error": "In our tests on 74 crystals, none a known magnet or with a U, 83 quadrupole couplings lay typically 10% from the measured ones, but small ones can be far off, and in four salts with nearly degenerate d orbitals Fe's Mössbauer splittings were mostly 1.6 to 3 times too large."}, "notes": ["The gradients are for atoms at rest. Vzz is the tensor's principal value of largest size. A coupling is the size of eQVzz/h, for the isotope's tabulated quadrupole moment Q (Stone, IAEA, INDC(NDS)-0833, 2021). A site's number counts its element's sites in the structure's order.", "The gradients are those of the magnetic state, whose order, uneven filling of the orbitals or slight distortion can give a site a gradient or an asymmetry that the structure's symmetry forbids. Where it makes a site's atoms differ, the largest is given. An NQR line leaves out the hyperfine field of that order, which would split it.", "Our tests had no ²H, and no ¹⁴N in a molecule. Where water or a CH₃, NH₃ or NH₄ group turns, a measured coupling is an average, and can be far smaller.", "The remaining notes are on the crystal's structure and ground state.", "r²SCAN binds monovalent Cu in oxides too weakly against divalent Cu and the metal, by about 0.1 eV for each Cu atom in our test against measurement. So it makes Cu₂O unstable against CuO and Cu, though the real one is stable.", "Without a U, the gap in r²SCAN+rVV10 of a compound with moments on an open d shell can be several times too narrow.", "r²SCAN+rVV10 can choose the wrong magnetic order, or give one to a crystal that really has none."], "caution": "Some of these results are doubtful; see the notes after them.", "values": {"sites": {"N": {"Vzz_1e21_V_per_m2": -5.8, "asymmetry": 0.18, "isotope": "14N", "quadrupole_coupling_size_MHz": 2.87, "highest_NQR_line_MHz": 2.28}, "H1": {"Vzz_1e21_V_per_m2": 2.82, "asymmetry": 0.08, "isotope": "2H", "quadrupole_coupling_size_MHz": 0.195, "highest_NQR_line_MHz": 0.15}, "H2": {"Vzz_1e21_V_per_m2": 2.63, "asymmetry": 0.09, "isotope": "2H", "quadrupole_coupling_size_MHz": 0.182, "highest_NQR_line_MHz": 0.14}, "H3": {"Vzz_1e21_V_per_m2": 2.69, "asymmetry": 0.09, "isotope": "2H", "quadrupole_coupling_size_MHz": 0.186, "highest_NQR_line_MHz": 0.144}, "H4": {"Vzz_1e21_V_per_m2": 2.76, "asymmetry": 0.08, "isotope": "2H", "quadrupole_coupling_size_MHz": 0.191, "highest_NQR_line_MHz": 0.147}, "H5": {"Vzz_1e21_V_per_m2": 2.74, "asymmetry": 0.1, "isotope": "2H", "quadrupole_coupling_size_MHz": 0.189, "highest_NQR_line_MHz": 0.147}, "H6": {"Vzz_1e21_V_per_m2": 2.93, "asymmetry": 0.04, "isotope": "2H", "quadrupole_coupling_size_MHz": 0.202, "highest_NQR_line_MHz": 0.154}, "H7": {"Vzz_1e21_V_per_m2": 2.88, "asymmetry": 0.06, "isotope": "2H", "quadrupole_coupling_size_MHz": 0.199, "highest_NQR_line_MHz": 0.152}, "H8": {"Vzz_1e21_V_per_m2": 2.82, "asymmetry": 0.05, "isotope": "2H", "quadrupole_coupling_size_MHz": 0.195, "highest_NQR_line_MHz": 0.149}, "H9": {"Vzz_1e21_V_per_m2": 3.65, "asymmetry": 0.03, "isotope": "2H", "quadrupole_coupling_size_MHz": 0.252, "highest_NQR_line_MHz": 0.191}, "H10": {"Vzz_1e21_V_per_m2": 2.87, "asymmetry": 0.03, "isotope": "2H", "quadrupole_coupling_size_MHz": 0.199, "highest_NQR_line_MHz": 0.151}, "Cu1": {"Vzz_1e21_V_per_m2": -15.6, "asymmetry": 0.04, "Vzz_axis": "towards a neighbouring O", "isotope": "63Cu", "quadrupole_coupling_size_MHz": 82.9, "highest_NQR_line_MHz": 41.5}, "Cu2": {"Vzz_1e21_V_per_m2": -15.6, "asymmetry": 0.42, "Vzz_axis": "towards a neighbouring O", "isotope": "63Cu", "quadrupole_coupling_size_MHz": 83.2, "highest_NQR_line_MHz": 42.8}, "C1": {"Vzz_1e21_V_per_m2": 3.01, "asymmetry": 0.15}, "C2": {"Vzz_1e21_V_per_m2": 3.41, "asymmetry": 0.36}, "C3": {"Vzz_1e21_V_per_m2": 2.97, "asymmetry": 0.88}, "C4": {"Vzz_1e21_V_per_m2": 4.61, "asymmetry": 0.15}, "C5": {"Vzz_1e21_V_per_m2": 3.74, "asymmetry": 0.25}, "C6": {"Vzz_1e21_V_per_m2": 3.29, "asymmetry": 0.24}, "C7": {"Vzz_1e21_V_per_m2": 3.1, "asymmetry": 0.89}, "C8": {"Vzz_1e21_V_per_m2": -3.57, "asymmetry": 0.25}, "C9": {"Vzz_1e21_V_per_m2": 2.97, "asymmetry": 0.08}, "C10": {"Vzz_1e21_V_per_m2": 2.62, "asymmetry": 0.06}, "C11": {"Vzz_1e21_V_per_m2": 2.31, "asymmetry": 0.57}, "C12": {"Vzz_1e21_V_per_m2": 2.27, "asymmetry": 0.53}, "C13": {"Vzz_1e21_V_per_m2": 3.51, "asymmetry": 0.47}, "C14": {"Vzz_1e21_V_per_m2": 3.14, "asymmetry": 0.12}, "C15": {"Vzz_1e21_V_per_m2": 3.55, "asymmetry": 0.46}, "O1": {"Vzz_1e21_V_per_m2": -13.0, "asymmetry": 0.46, "isotope": "17O", "quadrupole_coupling_size_MHz": 8.05, "highest_NQR_line_MHz": 2.32}, "O2": {"Vzz_1e21_V_per_m2": 17.6, "asymmetry": 0.96, "isotope": "17O", "quadrupole_coupling_size_MHz": 10.9, "highest_NQR_line_MHz": 2.9}, "O3": {"Vzz_1e21_V_per_m2": -11.7, "asymmetry": 0.73, "isotope": "17O", "quadrupole_coupling_size_MHz": 7.23, "highest_NQR_line_MHz": 2.0}, "O4": {"Vzz_1e21_V_per_m2": -11.5, "asymmetry": 0.88, "isotope": "17O", "quadrupole_coupling_size_MHz": 7.09, "highest_NQR_line_MHz": 1.91}, "O5": {"Vzz_1e21_V_per_m2": -11.6, "asymmetry": 0.91, "isotope": "17O", "quadrupole_coupling_size_MHz": 7.17, "highest_NQR_line_MHz": 1.93}, "O6": {"Vzz_1e21_V_per_m2": -10.6, "asymmetry": 0.9, "isotope": "17O", "quadrupole_coupling_size_MHz": 6.58, "highest_NQR_line_MHz": 1.77}, "O7": {"Vzz_1e21_V_per_m2": -10.8, "asymmetry": 0.86, "isotope": "17O", "quadrupole_coupling_size_MHz": 6.7, "highest_NQR_line_MHz": 1.81}, "O8": {"Vzz_1e21_V_per_m2": 7.59, "asymmetry": 0.13, "isotope": "17O", "quadrupole_coupling_size_MHz": 4.7, "highest_NQR_line_MHz": 1.4}}}, "structure": {"cell": {"a": 8.124, "b": 9.942, "c": 10.772, "alpha": 63.18, "beta": 72.64, "gamma": 76.49}, "sites": [["N", "2i", 0.1788, 0.3154, 0.2667], ["H", "2i", 0.0088, 0.1561, 0.398], ["H", "2i", 0.0632, 0.1178, 0.8893], ["H", "2i", 0.1213, 0.1402, 0.7108], ["H", "2i", 0.127, 0.7219, 0.4357], ["H", "2i", 0.2175, 0.624, 0.3004], ["H", "2i", 0.2417, 0.6418, 0.967], ["H", "2i", 0.2691, 0.0389, 0.5735], ["H", "2i", 0.3343, 0.4862, 0.1469], ["H", "2i", 0.381, 0.9006, 0.9397], ["H", "2i", 0.4583, 0.6013, 0.5677], ["Cu", "2i", 0.32, 0.1941, 0.156], ["Cu", "2i", 0.4967, 0.8651, 0.1421], ["C", "2i", 0.0248, 0.67, 0.5265], ["C", "2i", 0.0354, 0.4623, 0.4506], ["C", "2i", 0.0504, 0.2602, 0.3809], ["C", "2i", 0.0741, 0.0609, 0.8205], ["C", "2i", 0.1046, 0.9789, 0.162], ["C", "2i", 0.1662, 0.5202, 0.3293], ["C", "2i", 0.2327, 0.4445, 0.2413], ["C", "2i", 0.2528, 0.8494, 0.7805], ["C", "2i", 0.2807, 0.6927, 0.852], ["C", "2i", 0.2923, 0.9174, 0.6325], ["C", "2i", 0.3538, 0.6027, 0.7764], ["C", "2i", 0.3673, 0.8269, 0.5569], ["C", "2i", 0.3832, 0.4342, 0.8589], ["C", "2i", 0.4002, 0.67, 0.6276], ["C", "2i", 0.4037, 0.9025, 0.3975], ["O", "2i", 0.1244, 0.1161, 0.1127], ["O", "2i", 0.1947, 0.9283, 0.8647], ["O", "2i", 0.2171, 0.866, 0.1983], ["O", "2i", 0.316, 0.0292, 0.3457], ["O", "2i", 0.3481, 0.3886, 0.9929], ["O", "2i", 0.4427, 0.3537, 0.7891], ["O", "2i", 0.5147, 0.8338, 0.329], ["O", "2i", 0.4953, 0.9118, 0.944]], "relaxed_in": "r²SCAN+rVV10", "starting_structure": "a measured one from the Crystallography Open Database"}, "ground_state": {"method": "r²SCAN+rVV10", "program": "dft", "energy_above_hull_meV_per_atom": 224, "magnetic_order": "antiferromagnetic"}, "notes_on_the_results": {"notes": ["By Löwdin's projections, Cu1's d orbitals hold 9.27 electrons, and dxy + dx²−y² − (dxz + dyz)/2 − dz² is −0.61, with z along the axis of Vzz; Cu2's d orbitals hold 9.27 electrons, and dxy + dx²−y² − (dxz + dyz)/2 − dz² is −0.62, with z along the axis of Vzz. These counts move charge from anions to cations, so they compare only between sites with like neighbours, and to about 0.03 electron. A positive imbalance makes Vzz more positive, but uneven p orbitals, which aren't counted, often outweigh it.", "Where the asymmetry is near 1, Vzz's sign and axis say little."]}, "run_times": {"this_property": ["r²SCAN+rVV10 single point with electric field gradients (144 atoms, 32 k-points, spin-polarised): 10 min on 16 vCPUs (AMD EPYC).", "r²SCAN+rVV10 single point (144 atoms, 32 k-points, spin-polarised): 8.8 min on 16 vCPUs (AMD EPYC).", "Together these used 5.1 vCPU-hours."]}}